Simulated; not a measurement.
{"fragment": "BH2OC(CH3)(CHC(CH3)(O))", "formula": "BC5H9O2", "face": "Ir(100)", "about": "Part of a network of reactions for the thermal atomic layer deposition of Ir on itself. The slab was cut from the crystal at rev-vdW-DF2's lattice (a = 3.859 Å), and is 7.7 Å thick, with its lowest 60% of atoms held. In rev-vdW-DF2 its surface energy is 22% above that of the lowest face that was tried, (111). In rev-vdW-DF2's tests of this slab with Cl, CO and an adatom, a finer k-mesh than the energies' moved an energy of adsorption by up to 0.009 eV (0.5%), a wider cell (where the site was the same) by 0.02 eV (0.9%), and more held layers by 0.06 eV (3.3%), where the percentages are of those energies' mean size. This face is as it was cut. A real clean Ir(100) takes on a denser, nearly hexagonal top layer, which many adsorbates undo, and which wasn't calculated.", "method": "Plane-wave PAW DFT. rev-vdW-DF2 made the structures and vibrations, from starts that learned potentials proposed, and r²SCAN+rVV10, optB88-vdW and RPBE are single points on those structures. optB88-vdW is close kin to rev-vdW-DF2, so their agreement shows little, and RPBE has no dispersion, so it binds large fragments too weakly. A star marks what is adsorbed. Each fragment is alone in its cell on a clean face, where a film that grows is crowded and rough. Energies are electronic, with no zero-point energy unless they say so. The slab is Ir80, with its lowest 48 atoms held, in a cell of 1.19 nm² by 25 Å, with a dipole correction. Its k-mesh is 2×2 shifted for structures and 3×3 shifted for energies, which are extrapolated from a Gaussian smearing of 0.2 eV. Each energy had a search for lower electronic states. rev-vdW-DF2's also tested for a magnet, and the other methods have spin only where it found one. Free molecules and solids were relaxed in rev-vdW-DF2 too, in cells and meshes of their own, and each method has one cutoff for them and the slab. Atoms count as bonded within 1.22 times the sum of their covalent radii plus 0.1 Å, and hollows of different stacking aren't told apart. Wavenumbers are with the slab held still, so by the reduced mass the stretch of a bond to one of its atoms is too low, by up to about half where that atom is much the lighter.", "search": "The learned potential PET-MAD relaxed 112 starts, which were made by docking it at random sites. It then tried 96 changes to the lowest. Another learned potential relaxed 144 more starts. DFT relaxed 4 of the proposed structures.", "known_errors": ["Against 9 binding energies of H, O and small molecules on Ru, Rh and Ir, derived from measurements, the mean absolute error was 0.33 eV (29% of the mean size) in rev-vdW-DF2, 0.49 (43%) in r²SCAN+rVV10, 0.33 (29%) in optB88-vdW and 0.29 (25%) in RPBE. In rev-vdW-DF2, all of them were too strong. RPBE's error is mostly that of NH₃ and two alkanes, which it binds too weakly or not at all. In rev-vdW-DF2, 7 differences between them of over 0.2 eV (0.61 on average) were 25% off, and 100% had the right sign. So rev-vdW-DF2 missed our pass mark (0.2 eV and 25%, with differences under 50% off and 85% right in sign). Trends between faces are barely tested. No measured case had a halogen, a precursor or a large ligand, or was on Mo or a compound.", "A random 75 early fragments were searched again, about three times as hard and from another seed. In rev-vdW-DF2 that found a state over 0.1 eV lower (3% of a mean formation energy) in 6 of them, by at most 0.8 eV. The larger ones among them had had about 50 to 65 starts on PET-MAD, where later ones have 112."], "first_starts_that_became_something_else_on_PET-MAD": {"BOC(CH3)(CHC(CH3)(O))* + 2 H*": 61, "BHOC(CH3)(CHC(CH3)(O))* + H*": 35, "cyclo[BC(CH3)(CHC(CH3)(O))O]* + 2 H*": 5, "cyclo[BHOC(CH3)CHC(CH3)O]* + H*": 1, "others": 1}, "adsorption_energy_eV": {"reaction": "BH2OC(CH3)(CHC(CH3)(O))(g) → BH2OC(CH3)(CHC(CH3)(O))*", "rev-vdW-DF2": -2.33, "r²SCAN+rVV10": -2.93, "optB88-vdW": -2.16, "RPBE": -0.35, "range": "2.58 eV, 133% of their mean size (0.77 eV without RPBE)", "signs": "agree"}, "formation_energy_eV": {"reaction": "BH3(g) + 2 H2O(g) + 5 CH4(g) → BH2OC(CH3)(CHC(CH3)(O))* + 9 H2(g)", "rev-vdW-DF2": 1.23, "r²SCAN+rVV10": 1.32, "optB88-vdW": 1.31, "RPBE": 4.3, "range": "3.07 eV, 150% of their mean size (0.09 eV without RPBE)", "signs": "agree"}, "desorption": {"about": "Whole, by detailed balance with an ideal gas, assuming that every collision sticks with no barrier, on 15 sites a nm². It may react sooner. The adsorbate's atoms vibrate harmonically on a rigid slab, with imaginary modes and those under 50 cm⁻¹ raised to that, which understates the entropy of what is loosely bound.", "°C": [200, 300, 400], "rev-vdW-DF2_zero_point_change_on_adsorbing_eV": -0.15, "free_energy_of_adsorption_at_10_Pa_eV": {"rev-vdW-DF2": [-0.95, -0.64, -0.34], "r²SCAN+rVV10": [-1.56, -1.25, -0.95], "optB88-vdW": [-0.79, -0.48, -0.18]}, "log10_rate_constant_per_s": {"rev-vdW-DF2": [-6.3, -1.8, 1.2], "r²SCAN+rVV10": [-12.7, -7.2, -3.3], "optB88-vdW": [-4.6, -0.4, 2.4], "range": [8.1, 6.8, 5.7]}, "unbound_at_this_structure_or_too_weakly_bound_for_a_rate_in": ["RPBE"]}, "in_rev-vdW-DF2": {"bonded": "B to 2 Ir; H to 1 Ir; O to 1 Ir (×2); C to 1 Ir (×2); C to 2 Ir", "bonds_to_the_slab_Å": {"B1–Ir(s)": [2.22, 2.22], "H2–Ir(s)": [1.67], "O4–Ir(s)": [2.25], "C5–Ir(s)": [2.1], "C10–Ir(s)": [2.35, 2.47], "C12–Ir(s)": [2.18], "O17–Ir(s)": [2.01]}, "own_bonds_Å": {"B1–H3": 1.2, "B1–O4": 1.46, "O4–C5": 1.43, "C5–C6": 1.51, "C5–C10": 1.47, "C10–C12": 1.48, "C12–C13": 1.52, "C12–O17": 1.36}, "bader_charge_e": -0.43, "bader_charges_e": {"B1": 1.4, "O4": -1.19, "C5": 0.37, "C6": 0.04, "C10": -0.12, "C12": 0.53, "C13": 0.03, "O17": -0.95}, "work_function_eV": {"clean": 5.81, "with_it": 4.93}, "d_band_centre_of_the_bonded_atoms_when_clean_eV": -2.02, "largest_move_of_a_slab_atom_Å": 0.15, "wavenumbers_cm-1": "91 107 132 173 197 205 236 240 262 278 314 325 353 388 419 440 500 517 564 588 646 678 811 824 881 911 920 977 995 1009 1019 1054 1125 1166 1212 1339 1349 1353 1408 1414 1418 1419 1876 2536 2913 2921 2976 2984 3029 3031 3067", "poses_and_their_eV_above_it_on_the_structures_mesh": [["B to 2 Ir; H to 1 Ir; O to 1 Ir (×2); C to 1 Ir (×2); C to 2 Ir", 0.0], ["B to 3 Ir; H to 1 Ir (×2); C to 1 Ir (×2); O to 2 Ir", 0.89], ["B to 1 Ir; O to 1 Ir (×2); C to 1 Ir; C to 2 Ir", 1.14]], "structure_Å": "B1 0.00 0.00 1.82; H2 0.57 -1.42 1.78; H3 -0.91 -0.08 2.60; O4 0.91 1.09 2.16; C5 2.33 1.20 2.08; C6 3.00 0.23 3.03; H7 2.76 -0.81 2.77; H8 4.09 0.35 2.99; H9 2.65 0.43 4.06; C10 2.86 2.57 2.04; H11 3.87 2.64 2.45; C12 2.14 3.87 2.08; C13 2.68 4.89 3.06; H14 2.31 5.89 2.78; H15 2.29 4.66 4.07; H16 3.78 4.91 3.08; O17 0.79 3.89 1.98; Ir(s) 0.26 -1.43 0.14; Ir(s) 0.15 1.34 0.06; Ir(s) 3.01 1.27 0.09; Ir(s) 2.99 4.08 0.08; Ir(s) 0.22 4.06 0.07"}, "doubts": ["Some of these results are doubtful; see the notes after them."], "notes_on_the_results": {"doubts": ["It is 1.14 eV higher in rev-vdW-DF2 in the lowest pose found with no bond past the usual limit.", "In DFT 1 of its 4 starts didn't stay whole, and the lowest of those became BHOC(CH3)(CHC(CH3)(O))* + H*, so this minimum may be a high and short-lived one, whose energy is no guide to how strongly the face binds it."]}, "run_times": ["a search for a fragment's poses with the learned potential PET-MAD (97 atoms): 1,140 s on 16 vCPUs (AMD EPYC).", "relaxations with a learned potential, and not DFT (97 atoms): 40 s on one shared H100.", "rev-vdW-DF2 relaxation of a slab, 5 runs (80 to 97 atoms): 58 to 830 s each on 16 vCPUs (AMD EPYC, Intel Xeon).", "rev-vdW-DF2 single point on a slab, with a search for lower electronic states, 3 runs (80 to 97 atoms): 29 to 1,516 s each on 16 vCPUs (AMD EPYC, Intel Xeon).", "r²SCAN+rVV10 single point on a slab, with a search for lower electronic states, 2 runs (80 to 97 atoms): 193 to 519 s each on 16 vCPUs (AMD EPYC, Intel Xeon).", "optB88-vdW single point on a slab, with a search for lower electronic states, 2 runs (80 to 97 atoms): 49 to 90 s each on 16 vCPUs (AMD EPYC, Intel Xeon).", "RPBE single point on a slab, with a search for lower electronic states, 2 runs (80 to 97 atoms): 56 to 88 s each on 16 vCPUs (AMD EPYC, Intel Xeon).", "rev-vdW-DF2 force constants of an adsorbate by finite differences in the DFT code, 3 runs (97 atoms): 911 to 2,542 s each on 16 vCPUs (AMD EPYC, Intel Xeon)."]}